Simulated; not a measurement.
{"formula": "HgS", "space_group": "P3_221", "property": "point defect", "of": {"defect": "S vacancy"}, "method": {"name": "HSE06 supercell at one k-point, with the atoms relaxed from where r²SCAN+rVV10 left them after a search in PBEsol, and corrected for its size, with r²SCAN+rVV10's changes of energy in a larger supercell of 144 atoms", "program": "VASP 6.6.1, with our DFT code for the band gap and the permittivities, and pydefect 0.10.1 for the correction", "known_error": "Seven anion vacancies' levels were 0.5 eV from measured ones on average; those tests had no larger supercell and no relaxation in the hybrid."}, "notes": ["Charges from +2 to 0 were calculated, in a supercell of 54 atoms whose images lie 12.0 Å apart. There, at one mean-value k-point, away from Γ, VASP relaxed seven defect structures with PBEsol, and then, with r²SCAN+rVV10, the best at each charge that the defect held. A relaxation stops, often at its first step in the second functional, once it is predicted to gain under 4 meV more in the first or 8 meV in the second, and that gain is counted. One that runs out of steps may have up to 50 meV left. The size correction (after Kumagai and Oba) uses a static permittivity of 15 to 21 by axis.", "The remaining notes are on the crystal's structure and ground state.", "The gap in r²SCAN+rVV10 is typically 20 to 30% too narrow, by our tests."], "caution": "Some of these results are doubtful; see the notes after them.", "values": {"host_band_gap_eV": 2.3, "stable_charges": [2, 0], "further_charges_may_be_stable": true, "transition_levels": [{"charges": "+2/0", "above_valence_band_eV": 0.77, "below_conduction_band_eV": 1.53}]}, "structure": {"cell": {"a": 4.161, "c": 9.534}, "sites": [["Hg", "3a", 0.2768, 0, "2/3"], ["S", "3b", 0.5076, 0, "1/6"]], "relaxed_in": "r²SCAN+rVV10", "starting_structure": "a measured one from the Crystallography Open Database"}, "ground_state": {"method": "r²SCAN+rVV10", "program": "our DFT code", "energy_above_hull_meV_per_atom": 0, "magnetic_order": "none"}, "notes_on_the_results": {"notes": ["VASP then relaxed the perfect cell and three of the defect's structures in HSE06, on the same lattice but without dispersion forces. The perfect cell's atoms moved by up to 0.03 Å, which gained 0.07 eV, and the defect's structures were given the same moves beforehand. The valence-band top is the perfect cell's highest level, moved by r²SCAN's step from its k-point to the true top. The gap of 2.30 eV is HSE06's by our DFT code on r²SCAN's structure, plus the 0.09 eV by which relaxing widened it at the cell's k-point. These values leave out spin–orbit coupling, which narrows the ground state's gap by 0.02 eV.", "With r²SCAN+rVV10, VASP also relaxed the states that are stable or nearly so in a larger supercell, of 144 atoms whose images lie 15.7 Å apart, and corrected them likewise. That changed their energies by +0.22 eV at +2 and +0.09 eV at 0. HSE06 wasn't run in that cell, and its energies at those charges are given the same changes.", "Not every state passed its checks in the larger supercell: at a charge of +1, a carrier that was held in the first cell didn't stay localised there. So that cell gives no settled energy at a charge of +1. Any figure for that charge is only rough, and takes its change from the nearest states that passed, as +0.16 eV at +1.", "As the Fermi level rises through the gap, the defect's charge goes from +2 to 0. (+2/0) lies 0.77 eV above the valence-band top and 1.53 eV below the conduction-band bottom. It takes more than one electron at once, but the energy at a charge of +1 isn't settled, so a negative U isn't shown. No negative state was found to be stable in the gap.", "Counting from the valence-band top, the study from r²SCAN+rVV10's energies, in HSE06's gap of 2.21 eV on r²SCAN's structure, has (+2/0) at 0.63 eV.", "At a charge of +2, its 2 nearest Hg (at first 2.37 Å away) move about 0.65 Å outwards. At a charge of 0, its 2 nearest Hg (at first 2.37 Å away) move about 0.45 Å inwards.", "The defect's own relaxation in HSE06 gained 0.02 eV at +2, 0.03 eV at +1 and 0.05 eV at 0.", "No run was made at a negative charge, since the search stops where PBEsol shows no level of the defect's own for more electrons, so such a state isn't ruled out."]}, "run_times": {"this_property": ["Our DFT code, r²SCAN single point, 2 runs (6 atoms): 6 s (72 k-points) and 11 s (300 k-points) on 4 vCPUs (AMD EPYC).", "Our DFT code, r²SCAN single point with band energies, 4 runs (6 atoms): from 6 s (72 k-points, bands at 12 k-points) to 11 s (72 k-points, bands at 69 k-points) on 4 vCPUs (AMD EPYC), summing to 30 s.", "Our DFT code, HSE06 single point with band energies (6 atoms, 72 k-points, bands at 2 k-points): 20 s on 16 vCPUs (AMD EPYC).", "Our DFT code, r²SCAN DFPT Γ-point phonons, permittivity and Born charges with their ground state (6 atoms, 144 k-points, further k-points of its own for the field's response): 19 s on 16 vCPUs (AMD EPYC).", "pydefect, finite-size charge corrections, 10 runs: 2 to 3 s each on 4 vCPUs (AMD EPYC), summing to 27 s.", "Its runs, timed or not, include those on the perfect crystal, and the semilocal search for the defect's structures."]}}